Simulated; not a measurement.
{"formula": "Ca2MgIrO6", "space_group": "C2/m", "property": "Bader charges", "method": {"name": "r²SCAN, with Bader's analysis of the density", "program": "our DFT code", "known_error": "In our tests on over 100 crystals, our DFT code's and VASP's mean charges of an element differed by 0.01 e in the median, and by about 0.3 e at most, in perchlorates, where our DFT code's match a calculation with all the electrons."}, "notes": ["A Bader charge is not an oxidation state: in a salt it's usually smaller, and in an alloy it also counts how the atoms share the space.", "Our own script averages the atoms' charges, and gives any maximum of the density on a bond between two like atoms of a non-metal or metalloid to those atoms.", "The values leave out spin–orbit coupling.", "The remaining notes are on the crystal's structure and ground state.", "The magnetic orders were compared without spin–orbit coupling, which is strong on Ir, and can change which is lowest.", "r²SCAN can choose the wrong magnetic order, or give one to a crystal that really has none."], "caution": "The crystal's structure or ground state is in some doubt; see the notes after the results.", "structure": {"cell": {"a": 9.408, "b": 5.45, "c": 5.49, "beta": 125.09}, "sites": [["Ca", "4i", 0.2491, 0, 0.7332], ["Mg", "2a", 0, 0, 0], ["Ir", "2d", 0, 0.5, 0.5], ["O", "4i", 0.2602, 0, 0.1656], ["O", "8j", 0.0523, 0.2546, 0.3112]], "relaxed_in": "r²SCAN", "starting_structure": "a calculated one from the Alexandria database"}, "values": {"mean_charges_e": {"Ca": 1.62, "Mg": 1.76, "Ir": 2.29, "O": -1.21}, "mean_basin_volumes_Å3": {"Ca": 11.7, "Mg": 4.4, "Ir": 10.2, "O": 12.8}}, "ground_state": {"method": "r²SCAN", "program": "our DFT code", "energy_above_hull_meV_per_atom": 20, "magnetic_order": "antiferromagnetic"}, "notes_on_the_results": {"notes": ["The remaining notes are on the crystal's structure and ground state.", "The crystal's relaxation began in space group R-3 with 10 atoms in the primitive cell, and didn't keep that symmetry.", "The crystal lies 20 meV per atom above another structure of this formula, one from Alexandria in space group P2_1/c.", "Without a U, the gap in r²SCAN of a compound with moments on an open d shell can be several times too narrow."]}, "run_times": {"this_property": ["Our DFT code, r²SCAN single point with Bader charges (20 atoms, 168 k-points, spin-polarised): 37 s on 16 vCPUs (AMD EPYC)."]}}